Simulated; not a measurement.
{"formula": "Hg2GeO4", "space_group": "Fddd", "property": "point defect", "of": {"defect": "F on O's site"}, "method": {"name": "HSE06 supercell at one k-point, with the atoms held where r²SCAN+rVV10 left them after a search in PBEsol, and corrected for its size", "program": "VASP 6.6.1, with our DFT code for the band gap and the permittivities, and pydefect 0.10.1 for the correction"}, "notes": ["Charges from +1 to −1 were calculated, in a supercell of 56 atoms whose images lie 10.2 Å apart. There, at one mean-value k-point, away from Γ, VASP relaxed twelve defect structures with PBEsol, and then, with r²SCAN+rVV10, the best at each charge that the defect held. A relaxation stops, often at its first step in the second functional, once it is predicted to gain under 4 meV more in the first or 8 meV in the second, and that gain is counted. One that runs out of steps may have up to 50 meV left. The size correction (after Kumagai and Oba) uses a static permittivity of 8.8 to 14.6 by axis.", "Only the nearest neighbours are listed, so longer bonds may be left out.", "A shallow level's depth isn't the hybrid's own, since the model takes its mass and permittivity from the study in r²SCAN.", "The remaining notes are on the crystal's structure and ground state.", "The gap in r²SCAN+rVV10 is typically 20 to 30% too narrow, by our tests."], "caution": "Some of these results are doubtful; see the notes after them.", "values": {"host_band_gap_eV": 2.29, "stable_charges": [1, 0], "transition_levels": [{"charges": "+1/0", "above_valence_band_eV": 2.24, "below_conduction_band_eV": 0.04, "kind": "shallow donor"}]}, "structure": {"origin_choice": 2, "cell": {"a": 6.639, "b": 10.483, "c": 11.529}, "sites": [["Hg", "16f", 0.125, 0.4512, 0.125], ["Ge", "8a", 0.125, 0.125, 0.125], ["O", "32h", 0.0187, 0.268, 0.4584]], "relaxed_in": "r²SCAN+rVV10", "starting_structure": "a measured one from the Crystallography Open Database"}, "ground_state": {"method": "r²SCAN+rVV10", "program": "our DFT code", "energy_above_hull_meV_per_atom": 18, "magnetic_order": "none"}, "notes_on_the_results": {"notes": ["VASP then ran HSE06 on two of the defect's structures and on the perfect cell, with the atoms held. Those are the states that were stable in r²SCAN or might become so, and the hybrid hasn't tested any other charge. The valence-band top is the perfect cell's highest level, moved by r²SCAN's step from its k-point to the true top, and the gap of 2.3 eV is HSE06's by our DFT code. These values leave out spin–orbit coupling, which hardly changes the ground state's gap.", "As the Fermi level rises through the gap, the defect's charge goes from +1 to 0. (+1/0) is shallow: no deeper state of its electron was found, and a hydrogen-like model with a calculated band mass of 0.4 free-electron masses binds it by roughly 0.045 eV. No negative state was found to be stable in the gap.", "Counting from the valence-band top, the study from r²SCAN+rVV10's energies, in the same gap, has (+1/0) shallow, about 0.045 eV from the conduction-band bottom by a hydrogen-like model.", "At a charge of +1, it has 1 Ge at 1.83 Å and 1 Hg at 2.34 Å, where O had 1 Ge at 1.76 Å and 1 Hg at 2.07 Å.", "In HSE06 some of the charge is in a band at a charge of 0, so that state is left out.", "These further numbers aren't settled. A state at a charge of 0 isn't counted, since some of the charge is in a band. If it is counted, then by HSE06's own states, at +1 and 0, (+1/0) lies 0.68 eV inside the conduction band. The energy of so spread an electron depends on the cell. At its one k-point, the perfect crystal's lowest empty level lies 1.20 eV above the conduction-band bottom, and the electron gains up to 0.16 eV by exchange with itself.", "The remaining notes are on the crystal's structure and ground state.", "Learned potentials relaxed some other structures of this formula and put them higher, and DFT didn't calculate them, so one may still be lower."], "on_the_method": {"known_error": "Twenty donors' levels were 0.13 eV from measured ones on average, but the eight deeper than 0.1 eV were 0.3 off and the worst 1.2."}}, "run_times": {"this_property": ["Our DFT code, r²SCAN single point, 2 runs (14 atoms): 8 s (45 k-points) and 15 s (6×6×6 k-mesh) on 4 vCPUs (AMD EPYC).", "Our DFT code, r²SCAN single point with band energies, 3 runs (14 atoms): from 8 s (45 k-points, bands at 12 k-points) to 14 s (45 k-points, bands at 58 k-points) on 4 vCPUs (AMD EPYC), summing to 33 s.", "Our DFT code, HSE06 single point with band energies (14 atoms, 105 k-points, bands at 3 k-points): 2.0 min on 16 vCPUs (AMD EPYC).", "Our DFT code, r²SCAN DFPT Γ-point phonons, permittivity and Born charges with their ground state (14 atoms, 5×5×5 k-mesh, further k-points of its own for the field's response): 86 s on 16 vCPUs (AMD EPYC).", "pydefect, finite-size charge corrections, 12 runs: 2 to 4 s each on 4 vCPUs, summing to 27 s.", "Its runs, timed or not, include those on the perfect crystal, and the semilocal search for the defect's structures."]}}